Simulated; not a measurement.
{"formula": "Sr2PbTe3", "space_group": "Immm", "property": "effective masses", "method": {"name": "r²SCAN+rVV10 without spin–orbit coupling or phonons, as the bare bands' conductivity masses, averaged over each edge's carriers at 300 K", "program": "The DFT code and BoltzTraP2 26.3.1", "known_error": "Without spin–orbit coupling, masses in compounds of Tl, Pb, Bi, Po or At can be far off, and in our tests on two lead chalcogenides were about four times the measured ones or more."}, "notes": ["A carrier's mass is the harmonic mean over directions.", "The distance to the next band is the least at one k-point, among the states within 0.1 eV of the edge.", "Spin–orbit coupling on its heavy atoms can change the masses markedly.", "Coordinates of k are in the reciprocal axes of the conventional cell.", "The remaining notes are on the crystal's structure and ground state.", "Without spin–orbit coupling, the gap in r²SCAN+rVV10 of a compound of Pb, Bi or Po can be far wider than the real one, as it is in PbTe and Bi₂Te₃.", "With spin–orbit coupling a gap in r²SCAN+rVV10 is usually too narrow, so it needn't be nearer the real one than the gap without."], "values": {"electron_mass_mₑ": 0.19, "electron_masses_by_direction_mₑ": {"along b": 0.066, "along a": 1.5, "along c": 8.1}, "electron_density_of_states_mass_mₑ": 1.0, "effective_density_of_conduction_states_at_300_K_per_cm3": 2.5e+19, "conduction_bottom_at": "zone-boundary point k = (0.5, 0.5, 0)", "distance_to_the_next_conduction_band_eV": 1.17, "hole_mass_mₑ": 0.28, "hole_masses_by_direction_mₑ": {"along b": 0.096, "along a": 4.5, "along c": 10}, "hole_density_of_states_mass_mₑ": 2.5, "effective_density_of_valence_states_at_300_K_per_cm3": 9.6e+19, "valence_top_at": "zone-boundary point k = (0.5, 0.5, 0.5)", "distance_to_the_next_valence_band_eV": 0.13}, "structure": {"cell": {"a": 4.678, "b": 6.607, "c": 14.062}, "sites": [["Sr", "4i", 0, 0, 0.3336], ["Pb", "2a", 0, 0, 0], ["Te", "2d", 0.5, 0, 0.5], ["Te", "4j", 0.5, 0, 0.1641]], "relaxed_in": "r²SCAN+rVV10", "starting_structure": "a calculated one from the Alexandria database"}, "ground_state": {"method": "r²SCAN+rVV10", "program": "dft", "energy_above_hull_meV_per_atom": 14, "magnetic_order": "none"}, "notes_on_the_results": {"notes": ["The valence band comes within 0.02 eV of its top at the zone-boundary point k = (0.5, 0.5, 0) too."]}, "run_times": {"this_property": ["r²SCAN+rVV10 single point with band energies (6 atoms, 48 k-points, bands at 50 k-points): 16 s on 4 vCPUs (Intel Xeon).", "r²SCAN+rVV10 single point with band energies, 5 runs (6 atoms, 48 k-points): from 7 s (bands at 259 k-points) to 16 s (bands at 320 k-points) on 16 vCPUs (Intel Xeon), summing to 58 s.", "BoltzTraP2, band interpolation and Boltzmann transport (6 atoms, 4 bands, 777 irreducible k-points): 21 s on 4 vCPUs (AMD EPYC).", "Together these used 18 vCPU-minutes."]}}